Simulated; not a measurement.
{"formula": "Ag3CuIn4Te8", "space_group": "P-4", "property": "relaxed structure and formation energy", "method": {"name": "r²SCAN+rVV10", "program": "dft", "known_error": "On compounds with a large volume per atom in our tests, it missed measured formation enthalpies by 0.06 eV per atom and volumes by 1.7% on average. Its competing phases and elements may have used any of our builds. Put on one zero, their energies agreed within 0.13 meV per atom in nine of ten, but about one magnetic run in fifty ended in another state."}, "notes": ["A learned potential took the relaxation's first steps, and DFT finished it. No distortion of lower symmetry was looked for, except any that an order of spins or orbitals brings, so the crystal may be unstable against one.", "The values with spin–orbit coupling rest on a further run, with no atom moved. All the others leave it out.", "The hull is built from a list of measured and predicted phases of these elements, in the same method. Most of those were relaxed by a learned potential and then loosely by DFT, which in a few left the potential's cell as it was.", "In our tests the cohesive energies of 22 transition metals missed by 0.4 eV per atom on average, and a compound carries its elements' errors in proportion.", "A label such as Ag1 counts that element's sites, in the structure's order.", "The formation energy is relative to fcc Ag, fcc Cu, fcc In and trigonal Te.", "Our list of phases has no other structure of this formula, so none was compared.", "The relaxed crystal is itself among the listed phases, one from the Materials Project.", "Its two gaps alone don't show whether spin–orbit coupling has inverted the bands.", "r²SCAN+rVV10 puts Cu's and Ag's filled d levels too high, so such a compound's gap is typically 0.6 to 1.1 eV too narrow, and can close.", "With spin–orbit coupling a gap in r²SCAN+rVV10 is usually too narrow, unless the bands are inverted, so it needn't be nearer the real one than the gap without."], "caution": "Some of these results are doubtful; see the notes after them.", "structure": {"cell": {"a": 6.39, "c": 12.734}, "sites": [["Ag", "1a", 0, 0, 0], ["Ag", "2g", 0, 0.5, 0.2578], ["Cu", "1d", 0.5, 0.5, 0.5], ["In", "1b", 0, 0, 0.5], ["In", "1c", 0.5, 0.5, 0], ["In", "2g", 0, 0.5, 0.7464], ["Te", "4h", 0.2424, 0.2506, 0.1276], ["Te", "4h", 0.2641, 0.7336, 0.3834]], "relaxed_in": "r²SCAN+rVV10", "before_relaxation": {"source": "a calculated one from the Materials Project", "space_group": "P-4", "cell": {"a": 6.524, "c": 12.834}, "sites": [["Ag", "1a", 0, 0, 0], ["Ag", "2g", 0, 0.5, 0.2515], ["Cu", "1d", 0.5, 0.5, 0.5], ["In", "1b", 0, 0, 0.5], ["In", "1c", 0.5, 0.5, 0], ["In", "2g", 0, 0.5, 0.7477], ["Te", "4h", 0.243, 0.2494, 0.1255], ["Te", "4h", 0.2621, 0.732, 0.3812]]}}, "values": {"formation_energy_eV_per_atom": -0.322, "energy_above_hull_meV_per_atom": 5, "cohesive_energy_eV_per_atom": 3.09, "band_gap_eV": 0.5, "density_g_per_cm3": 5.96, "volume_Å3_per_atom": 32.5, "magnetic_order": "none", "formation_energy_with_spin_orbit_eV_per_atom": -0.316, "band_gap_with_spin_orbit_eV": 0.32, "dimensions_of_bonding": 3, "is_polar": false, "nearest_neighbours_Å": {"Cu–Te": 2.59, "Ag–Te": 2.76, "In–Te": 2.8}, "neighbours": {"Ag1 and Ag2": "4 Te at 2.76 to 2.77 Å [AgTe₄ tetrahedron]", "Cu": "4 Te at 2.59 Å [CuTe₄ tetrahedron]", "In1, In2 and In3": "4 Te at 2.80 to 2.82 Å [InTe₄ tetrahedron, angles 106 to 116°]", "Te1": "2 Ag at 2.76 and 2.77 Å and 2 In at 2.80 and 2.81 Å", "Te2": "1 Cu at 2.59 Å, 1 Ag at 2.76 Å and 2 In at 2.81 and 2.82 Å"}, "lowest_mixture_of_other_formulas": [{"formula": "AgInTe2", "space_group": "I-42d", "share_of_atoms": 0.75, "formation_energy_eV_per_atom": -0.325, "structure_is_from": "the Materials Project"}, {"formula": "CuInTe2", "space_group": "I-42d", "share_of_atoms": 0.25, "formation_energy_eV_per_atom": -0.333, "structure_is_from": "the Materials Project"}], "energy_above_that_mixture_meV_per_atom": 5}, "notes_on_the_results": {"notes": ["Through its 4 Te, Ag1 shares corners with 4 Ag (Ag–Te–Ag 112°) and 8 In. Through its 4 Te, Ag2 shares corners with 2 Ag (Ag–Te–Ag 112°), 2 Cu and 8 In. Through its 4 Te, Cu shares corners with 4 Ag and 8 In. Through its 4 Te, In1 shares corners with 4 Ag, 4 Cu and 4 In (In–Te–In 105°). Through its 4 Te, In2 shares corners with 8 Ag and 4 In (In–Te–In 108°). Through its 4 Te, In3 shares corners with 6 Ag, 2 Cu and 4 In (In–Te–In 105 to 108°).", "No moments survive from a start with parallel spins.", "Whether the band gap is direct is left open, since the calculated cell is nearly 2 copies of a smaller one, whose bands it folds together."]}, "run_times": {"relaxation_and_ground_state": ["The learned potential PET-MAD, first guess at the structure, which DFT may not use (16 atoms): 15 s on 4 vCPUs (AMD EPYC).", "r²SCAN+rVV10 single point, 3 runs (16 atoms): from 24 s (16 k-points, spin-polarised) to 31 s (64 k-points) on 4 vCPUs (AMD EPYC), summing to 81 s.", "r²SCAN+rVV10 relaxation (16 atoms, 75 k-points, 5 steps): 21 s on 16 vCPUs (AMD EPYC).", "r²SCAN+rVV10 single point with band energies, 2 runs (16 atoms, 64 k-points): 13 s (bands at 3 k-points) and 23 s (bands at 54 k-points) on 16 vCPUs (AMD EPYC).", "r²SCAN+rVV10+SOC single point with band energies, 2 runs (16 atoms, 36 k-points): 32 s (with a search for the band edges over many further k-points) and 39 s (bands at 11 k-points) on 16 vCPUs (AMD EPYC).", "Together these used 41 vCPU-minutes."]}}